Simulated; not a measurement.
{"formula": "Mg2Ni3Al", "space_group": "R-3m", "property": "plasma frequency and Fermi velocity", "method": {"name": "r²SCAN", "program": "The DFT code and BoltzTraP2 26.3.1", "known_error": "In our tests on 28 metals, its plasma frequencies missed the measured ones by 13% in the median and were mostly too high, most of all in the magnets Fe and FeSn, at 1.7 and 2.6 times the measured."}, "notes": ["BoltzTraP2 interpolated the bands from 264 irreducible k-points. The sums over the Fermi surface are at 300 K, without spin–orbit coupling. The plasma frequency is Drude's, unscreened. All electrons are taken to have one mean free path λ, which isn't calculated. Correlations that make electrons heavier are left out."], "caution": "The crystal's structure or ground state is in some doubt; see the notes after the results.", "structure": {"cell": {"a": 4.979, "c": 11.367}, "sites": [["Mg", "6c", 0, 0, 0.3768], ["Ni", "9d", 0.5, 0, 0.5], ["Al", "3a", 0, 0, 0]], "relaxed_in": "r²SCAN", "starting_structure": "a calculated one from the Alexandria database"}, "values": {"plasma_frequency_eV": 3.94, "rms_fermi_velocity_1e5_m_per_s": 4.85, "resistivity_times_mean_free_path_1e-16_ohm_m2": 15.8, "lowest_plasma_frequency_eV": 3.36, "highest_plasma_frequency_eV": 4.89, "resistivity_times_mean_free_path_along_best_axis_1e-16_ohm_m2": 10.5, "resistivity_times_mean_free_path_along_worst_axis_1e-16_ohm_m2": 21.1}, "ground_state": {"method": "r²SCAN", "program": "dft", "energy_above_hull_meV_per_atom": 6, "magnetic_order": "none"}, "notes_on_the_results": {"notes": ["The plasma frequency is 3.36 eV in the ab plane and 4.89 along c, with a root mean square of 3.94. On their own k-mesh, these sums have 0.34 states per eV and atom at the Fermi level.", "The resistivity times λ is 21.1 × 10⁻¹⁶ Ω m² in the ab plane and 10.5 along c, with a harmonic mean of 15.8.", "The remaining notes are on the crystal's structure and ground state.", "The crystal lies 6 meV per atom above another structure of this formula, one from OQMD in space group P6_3/mmc."]}, "run_times": {"this_property": ["r²SCAN single point with band energies, 3 runs (6 atoms, 8×8×8 k-mesh): from 10 s (bands at 111 k-points) to 18 s (bands at 264 k-points) on 4 vCPUs (AMD EPYC), summing to 43 s.", "BoltzTraP2, band interpolation and Boltzmann transport, 2 runs (6 atoms, 4 bands): 4 s (111 irreducible k-points) and 4 s (264 irreducible k-points) on 4 vCPUs (Intel Xeon).", "Together these used 3.4 vCPU-minutes."]}}